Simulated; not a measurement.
{"formula": "K3Np2PuSe6", "space_group": "C2/m", "property": "effective masses", "method": {"name": "r²SCAN+rVV10 without spin–orbit coupling or phonons, as the bare bands' conductivity masses, averaged over each edge's carriers at 300 K", "program": "The DFT code and BoltzTraP2 26.3.1", "known_error": "We have no test on magnets or on bands as narrow as its electrons', whose masses depend strongly on the functional, and whose real carriers often hop as small polarons."}, "notes": ["A carrier's mass is the harmonic mean over directions.", "The distance to the next band is the least at one k-point, among the states within 0.1 eV of the edge.", "A density-of-states mass is that of one band with both spins which would hold as many carriers.", "The moments are held in their order, which a real crystal may have lost at 300 K. Another order, even of nearly the same energy, can halve or double a heavy mass.", "In reality an actinide's 5f bands are much changed by spin–orbit coupling and by correlation, which are left out, so the figures for any edge that is made of them are only a rough guide.", "Coordinates of k are in the reciprocal axes of the conventional cell.", "The remaining notes are on the crystal's structure and ground state.", "A partly filled 5f shell has several states in r²SCAN, and a calculation can end in one that is up to 0.1 eV per atom above the lowest, with another gap and another ranking of the magnetic orders.", "The ground state's moments on neptunium and plutonium are the spins alone, without the orbital moments that spin–orbit coupling brings. The real moments on neptunium and plutonium, and their order, may be quite different, or they may vanish.", "r²SCAN puts the filled 5f levels of neptunium and plutonium too high and the empty ones too low, so the real gap may be much wider than r²SCAN's.", "r²SCAN+rVV10 can choose the wrong magnetic order, or give one to a crystal that really has none."], "caution": "Some of these results are doubtful; see the notes after them.", "structure": {"cell": {"a": 7.442, "b": 12.918, "c": 7.936, "beta": 108.19}, "sites": [["K", "2a", 0, 0, 0], ["K", "4g", 0, 0.3337, 0], ["Np", "4h", 0, 0.167, 0.5], ["Pu", "2d", 0, 0.5, 0.5], ["Se", "4i", 0.239, 0, 0.712], ["Se", "8j", 0.2367, 0.3332, 0.7116]], "relaxed_in": "r²SCAN+rVV10", "starting_structure": "a calculated one from the Alexandria database"}, "values": {"electron_mass_mₑ": 11, "electron_masses_by_direction_mₑ": {"at 8° from a": 5.3, "along b": 18, "at 8° from the normal to the ab plane": 31}, "electron_density_of_states_mass_mₑ": 8.0, "effective_density_of_conduction_states_at_300_K_per_cm3": 5.7e+20, "conduction_bottom_at": "zone-boundary point k = (0, 1, 0.5)", "distance_to_the_next_conduction_band_of_its_spin_eV": 0.05, "distance_to_the_conduction_bottom_of_the_other_spin_eV": 0.85, "hole_mass_mₑ": 1.8, "hole_masses_by_direction_mₑ": {"along a": 0.77, "along b": 2.9, "normal to the ab plane": 35}, "hole_density_of_states_mass_mₑ": 5.1, "effective_density_of_valence_states_at_300_K_per_cm3": 2.9e+20, "valence_top_at": "zone-boundary point k = (0.5, 0.5, −0.5)", "distance_to_the_next_valence_band_of_its_spin_eV": 0.04, "distance_to_the_valence_top_of_the_other_spin_eV": 1.59}, "ground_state": {"method": "r²SCAN+rVV10", "program": "dft", "energy_above_hull_meV_per_atom": 0, "magnetic_order": "ferromagnetic"}, "notes_on_the_results": {"notes": ["HSE06 puts the conduction bottom at zone-boundary point k = (0.5, 0.5, −0.5), so the electrons' masses may differ from these.", "HSE06 puts the valence top at Γ, so the holes' masses may differ from these.", "The gap of these bands, 0.60 eV, is well under HSE06's, 1.68, so their edges may be other states than the real ones, or have other shapes."]}, "run_times": {"this_property": ["r²SCAN+rVV10 single point with band energies, 5 runs (12 atoms, 288 k-points, spin-polarised): from 7.0 min (bands at 53 k-points) to 15 min (bands at 320 k-points) on 32 vCPUs (Intel Xeon), summing to 51 min.", "BoltzTraP2, band interpolation and Boltzmann transport (12 atoms, 11 bands, 570 irreducible k-points): 10 s on 4 vCPUs (AMD EPYC).", "Together these used 27 vCPU-hours."]}}